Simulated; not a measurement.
{"film": "amorphous In–Ga–Zn oxide (In:Ga:Zn = 2:1:2)", "defect": "an oxygen vacancy", "method": "Plane-wave PAW DFT in VASP 6.6.1, with the potentials In_d, Ga_d_GW, Zn, O and H, at 450 eV, in a periodic amorphous cell of about 72 metal atoms, made self-consistent at the one k-point (¼, ¼, ¼). Each run begins with a rough one in PBEsol, which in a charged cell gives a BRMIX warning, as it starts from neutral atoms. Every run is a single point at a structure that r²SCAN relaxed in our DFT code, in a cell that a learned potential had quenched. A defect's structure is a minimum from a search about one site. It needn't be the lowest there, nor its charge the stable one. The cell has one defect for about 100 O, and a uniform background cancels any charge. Its O are matched to the perfect film's by the least movement, which also names any vacant site, and a distance from the defect is from the nearest of that site and its H. r²SCAN and LAK are meta-GGAs, and HSE06 is a screened hybrid. A quadrupole coupling, as NMR sees it, is C_Q = eQV_zz/h, where V_zz is the largest principal value in size of the electric field gradient at the nucleus, with the atoms at rest and no spin. η is that tensor's asymmetry, from 0 to 1, and near 1 the sign of C_Q means little. Q is 2.85783 for ²H, −25.58 for ¹⁷O, 772 for ¹¹⁵In, 107 for ⁷¹Ga and 122 for ⁶⁷Zn, in mb (Pyykkö, Mol. Phys. 116, 1328, 2018), the last good to 8%. The cores are frozen, so their polarisation is left out. The atoms described are any H, any hydroxyl's O, the nearest metal to any H on metal and, where electrons are trapped, the nearby metal or pair of metals whose spheres gain most s electrons in r²SCAN. Beside an H, those must also match the metals that hold the electrons in our DFT code. If that leaves no O or no metal, the most changed one is added, which is that within 4 Å whose 1s level the defect moves most, up or down. In, Ga and Zn count as bonded to O within 2.65, 2.35 and 2.5 Å, and to H within 2.45, 2.2 and 2.25, and H to O within 1.3.", "film's_making": "The film is modelled by 7 cubic, periodic and stoichiometric cells of 161 atoms, with no surface and no hydrogen of their own. A learned potential cooled each from a melt, at 10 K/ps from 1,900 to 700 K, at no pressure. 1 more of this film's cells was dropped for beginning to crystallise. r²SCAN relaxed the cells to zero pressure, though a cube keeps a shear stress of about 1 GPa, and aged them: it put a vacancy (neutral, and +2) or a proton at each O, or a hydride beside each metal atom, relaxed, undid that and relaxed again, and kept any form that was over 0.04 eV lower with no O–O or metal–metal bond. A wider search can still find lower ones. A sputtered or ALD film isn't made so, and its structure may differ.", "known_errors": "Against PySCF's r²SCAN with all electrons in 11 small molecules, the gradients at In, Ga and Zn were on average 10 to 12% too small with the usual potentials, and 2 to 4% with semicore ones, which free the next s and p shells. With either they were about 4% too small at O, and 3% too large at H. In four cells of amorphous InGaZnO₄, semicore potentials raised In's by 10%, Ga's by 9% and Zn's by 4%. No value here is corrected for that. In five defects' cells with the usual potentials, a cutoff of 600 eV or four k-points moved an element's in r²SCAN by under 1% on average. No larger cell was tried, and no second code has repeated a film.", "lab_check": "Against seven measured couplings of Zn, Ga and O in crystalline oxides and hydroxides, r²SCAN's median miss was 20%, which misses our bar of 15%, LAK's 20% and HSE06's 18%. r²SCAN's were 20 to 26% too small at three Ga, 43% at the one Zn, and up to 17% too large at three O. With semicore potentials, which we tried afterwards, its median miss was 18%. We found none at In or H, or in a film.", "series": "Quadrupole couplings: oxygen vacancies in amorphous In–Ga–Zn oxide (In:Ga:Zn = 2:1:2)", "cell": {"name": "cell 6, site 87", "atoms_with_no_defect": "In28 Ga14 Zn28 O91", "side_Å": 12.82, "film's_density_g/cm³": 6.03}, "charge": "0", "metals_about_the_vacant_site_in_the_perfect_film": "In3Zn", "atoms_within_4_Å_of_the_defect_or_described_below,_by_their_numbers_in_this_cell,_xyz_in_Å": "the vacant site: 0.00 0.00 0.00; In 0: 1.24 0.17 -1.19; Zn 46: -0.26 1.37 1.08; In 12: -2.06 -0.13 -0.53; O 93: -1.83 -1.40 1.08; In 14: 0.08 -2.23 1.37; O 79: 1.96 -1.08 1.53; O 156: -2.14 1.79 0.43; O 128: -1.82 -1.79 -1.81; O 76: -1.07 0.83 2.85; O 141: 0.62 -0.43 -3.23; O 89: 1.12 2.27 -2.16; O 94: -1.97 1.17 -2.41; O 152: 0.77 2.99 1.35; O 88: 3.29 0.99 -0.72; O 137: 2.76 -1.58 -1.57; Zn 55: 3.34 0.30 1.16; Ga 35: -0.70 2.49 -2.81; O 145: -0.31 -3.81 -0.10; Zn 69: -0.57 -3.22 -2.01", "nuclei": [{"nucleus": "¹⁷O of atom 76", "is": "the most changed O within 4 Å", "neighbours_(and_how_many_O_each_metal_has)": "Ga at 1.81 Å (4 O), Zn at 2.01 Å (3 O), In at 2.43 Å (6 O), In at 2.51 Å (6 O)", "from_the_defect_Å": 3.15, "in_the_perfect_film": "Ga at 1.85 Å (5 O), Zn at 1.97 Å (4 O), In at 2.20 Å (6 O), In at 2.58 Å (6 O)", "moved_from_there_Å": 0.48, "in_the_perfect_film_in_r²SCAN": {"C_Q_MHz": 3.64, "η": 0.69}, "C_Q_MHz": {"r²SCAN": -2.92, "LAK": -2.77, "HSE06": -3.06}, "η": {"r²SCAN": 0.72, "LAK": 0.7, "HSE06": 0.71}}, {"nucleus": "¹¹⁵In of atom 0", "is": "a metal with a share of the trapped electrons", "neighbours": "O at 2.22, 2.26, 2.32 and 2.35 Å; nearest metal Zn at 2.97 Å", "from_the_defect_Å": 1.72, "in_the_perfect_film": "O at 2.08, 2.15, 2.15, 2.18 and 2.19 Å; nearest metal Zn at 3.05 Å", "moved_from_there_Å": 0.37, "s_electrons_gained_in_r²SCAN": 0.15, "in_the_perfect_film_in_r²SCAN": {"C_Q_MHz": -54, "η": 0.65}, "C_Q_MHz": {"r²SCAN": -176, "LAK": -192, "HSE06": -192}, "η": {"r²SCAN": 0.66, "LAK": 0.6, "HSE06": 0.65}}], "other_atoms_within_4_Å": {"columns": "the atom (and its neighbours), its distance from the defect in Å, C_Q in MHz in the perfect film in r²SCAN, the same here in r²SCAN, LAK and HSE06, and η here in r²SCAN", "rows": ["Zn 46 (3 O, was 4 O) 1.76 16.5 -13.9 -13.7 -14.2 0.90", "In 12 (5 O, was 6 O) 2.13 93 201 197 213 0.36", "O 93 (In3) 2.54 2.95 4.33 3.97 4.59 0.17", "In 14 (5 O, was 6 O) 2.62 -143 175 172 181 0.42", "O 79 (In2Zn) 2.71 5.64 5.66 5.15 6.02 0.79", "O 156 (In3Zn) 2.82 -2.43 -2.80 -2.57 -2.96 0.16", "O 128 (In2Zn) 3.13 2.85 3.14 2.82 3.37 0.76", "O 141 (In2GaZn) 3.32 -3.58 -3.51 -3.33 -3.64 0.34", "O 89 (In3Ga, was In2Ga) 3.33 -2.80 -2.19 -2.07 -2.33 0.62", "O 94 (In3Ga) 3.33 -4.46 -4.52 -4.34 -4.66 0.56", "O 152 (GaZn2, was InGaZn2) 3.37 -2.19 2.62 2.40 2.73 0.86", "O 88 (In2Zn2) 3.51 1.64 1.46 1.40 1.52 0.56", "O 137 (In3Zn) 3.55 -2.40 -1.90 -1.75 -2.06 0.72", "Zn 55 (4 O) 3.55 -15.8 16.2 16.4 16.4 0.62", "Ga 35 (4 O) 3.81 -14.1 -16.3 -16.4 -17.1 0.85", "O 145 (In3Zn) 3.82 2.53 2.11 1.93 2.28 0.59", "Zn 69 (4 O) 3.84 -25.7 -24.2 -24.5 -25.2 0.55"]}, "run_times": ["r²SCAN ground state, with core levels and field gradients, in VASP, 2 runs (160 to 161 atoms): 447 to 481 s each on 16 vCPUs (AMD EPYC, Intel Xeon).", "LAK ground state, with core levels and field gradients, in VASP (160 atoms): 470 s on 16 vCPUs (AMD EPYC).", "HSE06 ground state, with core levels and field gradients, in VASP (160 atoms): 3,742 s on 16 vCPUs (AMD EPYC)."]}